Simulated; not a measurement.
{"series": "recombinative desorption, as the site changes (reaction: H* + H* → H₂(g); crystal: Ge; face: (001)-2×1; cover of the other sites: none; site's atoms: Ge and Si)", "what_changes": "the site", "about": "These values are gathered from the members' own records, and the series may have further members that aren't given here. A pair of members is compared in the methods that have both. The methods disagree on it if two put it in opposite orders, each by more than any stated margin, and it's otherwise too close to tell if one is within that margin. Signs are counted likewise. A percentage is null where the mean size is within the margin. Agreement between methods doesn't show that they're right.", "quantities": [{"quantity": "the barrier from the lowest earlier minimum on the surface to the saddle, in eV", "methods_and_checks": ["Plane-wave PAW DFT on slabs in the DFT code, with no zero-point terms. A learned potential proposed the structures, r²SCAN+rVV10 converged them, and any other method is a single point on those. This sort of step missed our check against measurements. Against 6 measured barriers to the desorption of H₂ from Si, Ge and diamond, and of HCl and HBr from Ge, with zero-point terms added and the lowest of our mechanisms for each, r²SCAN+rVV10 was off by 0.33 eV on average (15% of their mean size), and too high in 4. On the same structures the error was 0.34 eV (15%) in HSE06-D3(BJ), 0.43 eV (19%) in rev-vdW-DF2, 0.49 eV (21%) in RPBE. Of 8 differences over 0.3 eV between those cases, r²SCAN+rVV10 had the right sign in 8, and was off by 0.63 eV (39%) on average. Most of the references rest on desorption peaks with an assumed prefactor, and are uncertain by about 15%. The largest misses, on diamond, are each for one mechanism. RPBE has no dispersion term, so can put a state that dispersion binds, as it does a large adsorbed molecule, far too high. The methods' agreement is therefore also counted without it."], "members": [{"member": "at neighbouring atoms of two dimers in one row (Ge–H and Si–H)", "note": "Its own record lists a doubt.", "r²SCAN+rVV10": 1.8, "HSE06-D3(BJ)": 1.81, "rev-vdW-DF2": 1.53, "RPBE": 1.56}, {"member": "at the two atoms of one dimer (Ge–H and Si–H)", "note": "Its own record lists a doubt.", "r²SCAN+rVV10": 2.01, "HSE06-D3(BJ)": 2.0, "rev-vdW-DF2": 1.76, "RPBE": 1.78}], "agreement": {"margin": 0.03, "all methods but RPBE": {"on_each_member's_sign": {"agree": 2, "disagree": 0}, "on_each_pair's_order": {"agree": 1, "disagree": 0}}, "all methods": {"on_each_member's_sign": {"agree": 2, "disagree": 0}, "on_each_pair's_order": {"agree": 1, "disagree": 0}}, "HSE06-D3(BJ) against r²SCAN+rVV10": {"on_each_member's_sign": {"agree": 2, "disagree": 0}, "on_each_pair's_order": {"agree": 1, "disagree": 0}, "mean_difference": 0.0, "mean_absolute_difference_as_percent_of_the_mean_size": 0.5, "mean_absolute_difference_in_changes_between_members_as_percent_of_their_mean_size": 9.5}, "rev-vdW-DF2 against r²SCAN+rVV10": {"on_each_member's_sign": {"agree": 2, "disagree": 0}, "on_each_pair's_order": {"agree": 1, "disagree": 0}, "mean_difference": -0.26, "mean_absolute_difference_as_percent_of_the_mean_size": 13.6, "mean_absolute_difference_in_changes_between_members_as_percent_of_their_mean_size": 9.5}, "RPBE against r²SCAN+rVV10": {"on_each_member's_sign": {"agree": 2, "disagree": 0}, "on_each_pair's_order": {"agree": 1, "disagree": 0}, "mean_difference": -0.235, "mean_absolute_difference_as_percent_of_the_mean_size": 12.3, "mean_absolute_difference_in_changes_between_members_as_percent_of_their_mean_size": 4.8}}}, {"quantity": "the largest rise on the whole way from the reactants to the products, any desorption included, in eV", "methods_and_checks": ["Plane-wave PAW DFT on slabs in the DFT code, with no zero-point terms. A learned potential proposed the structures, r²SCAN+rVV10 converged them, and any other method is a single point on those. This sort of step missed our check against measurements. Against 6 measured barriers to the desorption of H₂ from Si, Ge and diamond, and of HCl and HBr from Ge, with zero-point terms added and the lowest of our mechanisms for each, r²SCAN+rVV10 was off by 0.33 eV on average (15% of their mean size), and too high in 4. On the same structures the error was 0.34 eV (15%) in HSE06-D3(BJ), 0.43 eV (19%) in rev-vdW-DF2, 0.49 eV (21%) in RPBE. Of 8 differences over 0.3 eV between those cases, r²SCAN+rVV10 had the right sign in 8, and was off by 0.63 eV (39%) on average. Most of the references rest on desorption peaks with an assumed prefactor, and are uncertain by about 15%. The largest misses, on diamond, are each for one mechanism. RPBE has no dispersion term, so can put a state that dispersion binds, as it does a large adsorbed molecule, far too high. The methods' agreement is therefore also counted without it."], "members": [{"member": "at neighbouring atoms of two dimers in one row (Ge–H and Si–H)", "note": "Its own record lists a doubt.", "r²SCAN+rVV10": 1.8, "HSE06-D3(BJ)": 1.81, "rev-vdW-DF2": 1.53, "RPBE": 1.56}, {"member": "at the two atoms of one dimer (Ge–H and Si–H)", "note": "Its own record lists a doubt.", "r²SCAN+rVV10": 2.01, "HSE06-D3(BJ)": 2.0, "rev-vdW-DF2": 1.76, "RPBE": 1.78}], "agreement": {"margin": 0.03, "all methods but RPBE": {"on_each_member's_sign": {"agree": 2, "disagree": 0}, "on_each_pair's_order": {"agree": 1, "disagree": 0}}, "all methods": {"on_each_member's_sign": {"agree": 2, "disagree": 0}, "on_each_pair's_order": {"agree": 1, "disagree": 0}}, "HSE06-D3(BJ) against r²SCAN+rVV10": {"on_each_member's_sign": {"agree": 2, "disagree": 0}, "on_each_pair's_order": {"agree": 1, "disagree": 0}, "mean_difference": 0.0, "mean_absolute_difference_as_percent_of_the_mean_size": 0.5, "mean_absolute_difference_in_changes_between_members_as_percent_of_their_mean_size": 9.5}, "rev-vdW-DF2 against r²SCAN+rVV10": {"on_each_member's_sign": {"agree": 2, "disagree": 0}, "on_each_pair's_order": {"agree": 1, "disagree": 0}, "mean_difference": -0.26, "mean_absolute_difference_as_percent_of_the_mean_size": 13.6, "mean_absolute_difference_in_changes_between_members_as_percent_of_their_mean_size": 9.5}, "RPBE against r²SCAN+rVV10": {"on_each_member's_sign": {"agree": 2, "disagree": 0}, "on_each_pair's_order": {"agree": 1, "disagree": 0}, "mean_difference": -0.235, "mean_absolute_difference_as_percent_of_the_mean_size": 12.3, "mean_absolute_difference_in_changes_between_members_as_percent_of_their_mean_size": 4.8}}}, {"quantity": "the reaction energy, in eV", "methods_and_checks": ["Plane-wave PAW DFT on slabs in the DFT code, with no zero-point terms. A learned potential proposed the structures, r²SCAN+rVV10 converged them, and any other method is a single point on those. This sort of step missed our check against measurements. Against 6 measured barriers to the desorption of H₂ from Si, Ge and diamond, and of HCl and HBr from Ge, with zero-point terms added and the lowest of our mechanisms for each, r²SCAN+rVV10 was off by 0.33 eV on average (15% of their mean size), and too high in 4. On the same structures the error was 0.34 eV (15%) in HSE06-D3(BJ), 0.43 eV (19%) in rev-vdW-DF2, 0.49 eV (21%) in RPBE. Of 8 differences over 0.3 eV between those cases, r²SCAN+rVV10 had the right sign in 8, and was off by 0.63 eV (39%) on average. Most of the references rest on desorption peaks with an assumed prefactor, and are uncertain by about 15%. The largest misses, on diamond, are each for one mechanism. RPBE has no dispersion term, so can put a state that dispersion binds, as it does a large adsorbed molecule, far too high. The methods' agreement is therefore also counted without it."], "members": [{"member": "at neighbouring atoms of two dimers in one row (Ge–H and Si–H)", "note": "Its own record lists a doubt.", "r²SCAN+rVV10": 1.38, "HSE06-D3(BJ)": 1.3, "rev-vdW-DF2": 1.01, "RPBE": 0.86}, {"member": "at the two atoms of one dimer (Ge–H and Si–H)", "note": "Its own record lists a doubt.", "r²SCAN+rVV10": 1.58, "HSE06-D3(BJ)": 1.53, "rev-vdW-DF2": 1.19, "RPBE": 1.06}], "agreement": {"margin": 0.03, "all methods but RPBE": {"on_each_member's_sign": {"agree": 2, "disagree": 0}, "on_each_pair's_order": {"agree": 1, "disagree": 0}}, "all methods": {"on_each_member's_sign": {"agree": 2, "disagree": 0}, "on_each_pair's_order": {"agree": 1, "disagree": 0}}, "HSE06-D3(BJ) against r²SCAN+rVV10": {"on_each_member's_sign": {"agree": 2, "disagree": 0}, "on_each_pair's_order": {"agree": 1, "disagree": 0}, "mean_difference": -0.065, "mean_absolute_difference_as_percent_of_the_mean_size": 4.4, "mean_absolute_difference_in_changes_between_members_as_percent_of_their_mean_size": 15.0}, "rev-vdW-DF2 against r²SCAN+rVV10": {"on_each_member's_sign": {"agree": 2, "disagree": 0}, "on_each_pair's_order": {"agree": 1, "disagree": 0}, "mean_difference": -0.38, "mean_absolute_difference_as_percent_of_the_mean_size": 25.7, "mean_absolute_difference_in_changes_between_members_as_percent_of_their_mean_size": 10.0}, "RPBE against r²SCAN+rVV10": {"on_each_member's_sign": {"agree": 2, "disagree": 0}, "on_each_pair's_order": {"agree": 1, "disagree": 0}, "mean_difference": -0.52, "mean_absolute_difference_as_percent_of_the_mean_size": 35.1, "mean_absolute_difference_in_changes_between_members_as_percent_of_their_mean_size": 0.0}}}]}